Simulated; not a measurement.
{"formula": "SrIrGa2", "space_group": "R-3m", "property": "plasma frequency and Fermi velocity", "method": {"name": "r²SCAN", "program": "The DFT code and BoltzTraP2 26.3.1", "known_error": "In our tests on 28 metals, its plasma frequencies missed the measured ones by 13% in the median and were mostly too high, most of all in the magnets Fe and FeSn, at 1.7 and 2.6 times the measured."}, "notes": ["BoltzTraP2 interpolated the bands from 264 irreducible k-points. The sums over the Fermi surface are at 300 K, without spin–orbit coupling. The plasma frequency is Drude's, unscreened. All electrons are taken to have one mean free path λ, which isn't calculated. Correlations that make electrons heavier are left out."], "values": {"plasma_frequency_eV": 4.74, "rms_fermi_velocity_1e5_m_per_s": 7.16, "resistivity_times_mean_free_path_1e-16_ohm_m2": 17.8, "lowest_plasma_frequency_eV": 1.56, "highest_plasma_frequency_eV": 5.71, "resistivity_times_mean_free_path_along_best_axis_1e-16_ohm_m2": 12.7, "resistivity_times_mean_free_path_along_worst_axis_1e-16_ohm_m2": 94.9}, "structure": {"cell": {"a": 4.275, "c": 16.551}, "sites": [["Sr", "3a", 0, 0, 0], ["Ir", "3b", 0, 0, 0.5], ["Ga", "6c", 0, 0, 0.202]], "relaxed_in": "r²SCAN", "starting_structure": "a calculated one from the Alexandria database"}, "ground_state": {"method": "r²SCAN", "program": "dft", "energy_above_hull_meV_per_atom": 31, "magnetic_order": "none"}, "notes_on_the_results": {"notes": ["The plasma frequency is 5.71 eV in the ab plane and 1.56 along c, with a root mean square of 4.74. On their own k-mesh, these sums have 0.37 states per eV and atom at the Fermi level.", "The resistivity times λ is 12.7 × 10⁻¹⁶ Ω m² in the ab plane and 94.9 along c, with a harmonic mean of 17.8."]}, "run_times": {"this_property": ["r²SCAN single point with band energies, 3 runs (4 atoms, 675 k-points): from 12 s (bands at 111 k-points) to 19 s (bands at 320 k-points) on 4 vCPUs (AMD EPYC), summing to 48 s.", "BoltzTraP2, band interpolation and Boltzmann transport, 2 runs (4 atoms, 3 bands): 8 s (111 irreducible k-points) and 8 s (264 irreducible k-points) on 4 vCPUs (AMD EPYC).", "Together these used 4.3 vCPU-minutes."]}}